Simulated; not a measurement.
{"formula": "Zr5ZnSb3", "space_group": "P6_3/mcm", "property": "Mössbauer parameters", "of": {"nucleus": "121Sb"}, "method": {"name": "r²SCAN", "program": "dft", "known_error": "In our tests its isomer shifts missed 16 measured ones by 0.5 mm/s on average, and its quadrupole couplings missed 83 measured ones of various elements, three of them Sb's, by 10% in the median."}, "notes": ["The parameters are for atoms at rest. Velocities are for the γ ray of 37.13 keV. The coupling is eQVzz, for the ground level's tabulated quadrupole moment Q of −543 mb (Stone, IAEA, INDC(NDS)-0833, 2021).", "The isomer shift is against InSb, from the density at the nucleus by a straight line that is fitted to the measured shifts of 16 sites. In our tests that line put InSb itself at +0.47 mm/s, and not at zero. How well it ranks similar crystals hasn't been tested.", "Spin–orbit coupling is left out, which can move the gradients at and beside Sb. In our tests it moved some heavy elements' by next to nothing, and Bi's in Bi₂Se₃ by over half."], "values": {"sites": {"Sb": {"isomer_shift_mm_per_s": 1.99, "quadrupole_coupling_mm_per_s": 2.49, "Vzz_1e21_V_per_m2": -5.68, "asymmetry": 0.8, "Vzz_axis": "at right angles to c"}}}, "structure": {"cell": {"a": 8.635, "c": 5.847}, "sites": [["Zr", "4d", "1/3", "2/3", 0], ["Zr", "6g", 0.2677, 0, 0.25], ["Zn", "2b", 0, 0, 0], ["Sb", "6g", 0.6148, 0, 0.25]], "relaxed_in": "r²SCAN", "starting_structure": "a calculated one from the Materials Project"}, "ground_state": {"method": "r²SCAN", "program": "dft", "energy_above_hull_meV_per_atom": 0, "magnetic_order": "none"}, "notes_on_the_results": {"notes": ["By Löwdin's projections, Sb's valence shell holds 1.48 s and 3.69 p electrons, of which the p orbital along the axis of Vzz holds 1.25 electrons, and the two across it 1.22 each on average. These counts move charge from anions to cations, so they compare only between sites with like neighbours, and to about 0.03 electron. In our tests an imbalance of under 0.2 electron followed the gradient poorly. In a few test crystals an s electron was worth about −19 mm/s of shift, and a p electron +1."]}, "run_times": {"this_property": ["r²SCAN single point with electric field gradients, 2 runs (18 atoms): 13 s (324 k-points) and 23 s (704 k-points) on 16 vCPUs.", "r²SCAN single point (18 atoms, 324 k-points): 14 s on 16 vCPUs (AMD EPYC).", "Together these used 13 vCPU-minutes."]}}